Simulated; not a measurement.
{"material": "Sr₀.₅Ca₀.₅HfO₃/KTaO₃ on KTaO₃(001)", "family": "junctions of perovskite oxides", "design": {"substrate": "KTaO3", "face": "001", "first": "Sr0.5Ca0.5HfO3", "second": "KTaO3"}, "junction": "Sr₀.₅Ca₀.₅HfO₃/KTaO₃ on KTaO₃(001)", "structure": "perovskite", "substrate": "KTaO₃", "face": "(001)", "method": {"program": "dft", "version": "0.2.0 for most permittivities and relaxations of superlattices", "settings": "PAW at 520 eV. Each layer is relaxed in r²SCAN as a strained bulk crystal. Its band edges are those of a dielectric-dependent hybrid, which is PBE0 with its share of exact exchange set once to the inverse of the layer's electronic permittivity in r²SCAN. r²SCAN adds the shifts from a finer k-mesh and from spin–orbit coupling. The potentials at the atoms of an r²SCAN superlattice line up the two layers, whose middles are held while the interfaces relax, and the barriers are the mean of its two interfaces'."}, "check_against_measurements": {"summary": "The barrier for holes was compared with five measured junctions (Schafranek et al., 2011; Treske et al., 2015; Baniecki et al., 2017; Kim et al., 2019; Hoffmann et al., 2026), which are too few for a verdict. Two of the five are photoemission values that their authors think 0.3 and 0.4 eV too small, and two more junctions were left out since laboratories disagree. Its mean error was 0.58 eV in a value, more than the measured values' mean size of 0.34 eV, and 0.43 eV in a change between two junctions, which beats predicting no change (0.73 eV) only through one of the five. Two barriers calculated as 1.1 eV were measured as 0.16 and 0.30 eV, and one calculated as −0.54 eV as 0.15 eV. HSE06, which hadn't been chosen beforehand, did better on the same five, with 0.37 eV in a value and 0.16 eV in a change. The barrier for electrons did worse than predicting no change, with a mean error of 1.2 eV on six junctions, whose values were derived from valence offsets and gaps, or from tunnelling fits that their authors call underestimates (Kim et al., 2017 and 2019; Cho et al., 2021). Alloys and the gaps are unchecked.", "properties": {"barrier for holes": {"bar": "missed, with too few cases, an error in a change of 0.43 eV, against a bar of 0.35 and 0.73 for predicting no change, and an error in a value of 0.58 eV, against a bar of 0.17", "least_change_taken_as_resolved": "0.75 eV"}}, "failed": {"barrier for electrons": "an error in a change of 0.83 eV, against a bar of 0.13 and 0.27 for predicting no change"}}, "warnings": "An alloy is one small ordered cell, the interfaces are undoped, and the atoms don't vibrate. Whether a layer could be grown, or would relax its strain, separate or take another structure, is untested. Each bulk layer keeps a centre of inversion, so a ferroelectric is calculated unpolarised. The superlattice's free planes can polarise. In five junctions with a titanate, barring their moves in the plane changed the r²SCAN line-up by up to 0.05 eV. Relaxed in the DFT code's r²SCAN, eleven alloys' lattice constants lay from 0.1% below to 0.8% above the interpolated ones, so an alloy's strains can be out by that much. Two B cations in equal amounts are in rock-salt order, whose gap may be far from a random alloy's. The layers share an AO plane at one interface and a BO₂ plane at the other, and the barriers are the mean of the two. Those planes leave no charge even where the cations' valences differ, so any electron gas is left out.", "definitions": "The barrier for electrons is the second layer's conduction edge less the first's, and that for holes is the first's valence edge less the second's. Of the four methods, the last is the result, and the only one that the check against measurements speaks of. The substrate only sets the lattice in the plane. Strain is positive under tension, against a lattice that in an alloy is interpolated linearly between calculated ones.", "barriers_from_the_first_layer_into_the_second_eV": {"r²SCAN": {"electrons": -2.132, "holes": 0.037}, "HSE06": {"electrons": -2.22, "holes": -0.011}, "dielectric-dependent hybrid": {"electrons": -2.338, "holes": -0.242}, "that hybrid with spin–orbit coupling": {"electrons": -2.454, "holes": -0.21}}, "calculated_alignment": "straddling (type I)", "layers": [{"material": "Sr₀.₅Ca₀.₅HfO₃", "is_an_ordered_model_of_an_alloy": true, "strains_along_the_cell_vectors_in_the_plane_percent": [-1.17, -1.17], "principal_strains_in_the_plane_percent": [-1.17, -1.17], "strain_along_the_growth_percent": 1.04, "mean_bonds_A": {"Hf–O": 2.075}, "mean_B_O_B_angles_degrees": {"in the plane": 150.3, "across the plane": 153.8}, "electronic_permittivity_r2scan": 4.09, "share_of_exact_exchange": 0.244, "orbitals_of_the_edges_r2scan": {"valence": {"O 2p": 0.98, "Hf 5p": 0.008, "Hf 4f": 0.009}, "conduction": {"O 2p": 0.033, "Hf 5d": 0.966}}, "gap_eV": {"r²SCAN": 4.72, "HSE06": 5.81, "dielectric-dependent hybrid": 6.502, "that hybrid with spin–orbit coupling": 6.439}, "structure_before_relaxing_A": {"symbols": ["O", "O", "O", "O", "O", "O", "O", "O", "O", "O", "O", "O", "Hf", "Hf", "Hf", "Hf", "Sr", "Ca", "Sr", "Ca"], "cell": [[5.643, 0.0, 0.0], [0.0, 5.643, 0.0], [0.0, 0.0, 8.133397]], "positions": [[1.269675, 1.551825, -0.203314], [4.091175, 1.269675, 0.203314], [1.551825, 4.373325, -0.203314], [4.373325, 4.091175, 0.203314], [0.282179, 0.0, 2.033349], [2.539321, 2.8215, 2.033349], [1.269675, 1.551825, 4.270012], [4.091175, 1.269675, 3.863385], [1.551825, 4.373325, 4.270012], [4.373325, 4.091175, 3.863385], [-0.282179, 0.0, 6.100047], [3.103679, 2.8215, 6.100047], [0.0, 0.0, 0.0], [2.8215, 2.8215, 0.0], [0.0, 0.0, 4.066698], [2.8215, 2.8215, 4.066698], [2.8215, 0.0, 2.033349], [0.0, 2.8215, 2.033349], [2.8215, 0.0, 6.100047], [0.0, 2.8215, 6.100047]]}, "structure_after_relaxing_A": {"symbols": ["O", "O", "O", "O", "O", "O", "O", "O", "O", "O", "O", "O", "Hf", "Hf", "Hf", "Hf", "Sr", "Ca", "Sr", "Ca"], "cell": [[5.643, 0.0, 0.0], [0.0, 5.643, 0.0], [0.0, 0.0, 8.15989]], "positions": [[1.118323, 1.703316, 7.735826], [3.945622, 1.12558, 0.234473], [1.697378, 4.51742, 7.925416], [4.524677, 3.939684, 0.424064], [0.379281, 0.263731, 2.039972], [2.33255, 2.82648, 2.039972], [1.118323, 1.703316, 4.504009], [3.945622, 1.12558, 3.845471], [1.697378, 4.51742, 4.314418], [4.524677, 3.939684, 3.655881], [5.263719, -0.263731, 6.119917], [3.31045, 2.81652, 6.119917], [-0.0, -0.0, 0.0], [2.8215, 2.8215, 0.0], [-0.0, -0.0, 4.079945], [2.8215, 2.8215, 4.079945], [2.856883, -0.183201, 2.039972], [-0.007691, 2.631158, 2.039972], [2.786117, 0.183201, 6.119917], [0.007691, 3.011842, 6.119917]]}}, {"material": "KTaO₃", "is_an_ordered_model_of_an_alloy": false, "strains_along_the_cell_vectors_in_the_plane_percent": [0.0, 0.0], "principal_strains_in_the_plane_percent": [0.0, 0.0], "strain_along_the_growth_percent": -0.0, "mean_bonds_A": {"Ta–O": 1.995}, "mean_B_O_B_angles_degrees": {"in the plane": 180.0, "across the plane": 180.0}, "electronic_permittivity_r2scan": 4.91, "share_of_exact_exchange": 0.204, "orbitals_of_the_edges_r2scan": {"valence": {"O 2p": 1.0}, "conduction": {"Ta 5d": 1.0}}, "gap_eV": {"r²SCAN": 2.626, "HSE06": 3.579, "dielectric-dependent hybrid": 3.922, "that hybrid with spin–orbit coupling": 3.775}, "structure_before_relaxing_A": {"symbols": ["O", "O", "O", "O", "O", "O", "O", "O", "O", "O", "O", "O", "Ta", "Ta", "Ta", "Ta", "K", "K", "K", "K"], "cell": [[5.643, 0.0, 0.0], [0.0, 5.643, 0.0], [0.0, 0.0, 7.98]], "positions": [[1.269675, 1.551825, -0.19951], [4.091175, 1.269675, 0.19951], [1.551825, 4.373325, -0.19951], [4.373325, 4.091175, 0.19951], [0.282136, 0.0, 1.995], [2.539364, 2.8215, 1.995], [1.269675, 1.551825, 4.18951], [4.091175, 1.269675, 3.79049], [1.551825, 4.373325, 4.18951], [4.373325, 4.091175, 3.79049], [-0.282136, 0.0, 5.985], [3.103636, 2.8215, 5.985], [0.0, 0.0, 0.0], [2.8215, 2.8215, 0.0], [0.0, 0.0, 3.99], [2.8215, 2.8215, 3.99], [2.8215, 0.0, 1.995], [0.0, 2.8215, 1.995], [2.8215, 0.0, 5.985], [0.0, 2.8215, 5.985]]}, "structure_after_relaxing_A": {"symbols": ["O", "O", "O", "O", "O", "O", "O", "O", "O", "O", "O", "O", "Ta", "Ta", "Ta", "Ta", "K", "K", "K", "K"], "cell": [[5.643, 0.0, 0.0], [0.0, 5.643, 0.0], [0.0, 0.0, 7.979833]], "positions": [[1.410542, 1.410984, 7.979311], [4.232042, 1.410516, 0.000522], [1.410958, 4.232484, 7.979311], [4.232458, 4.232016, 0.000522], [0.000791, -5.2e-05, 1.994958], [2.820709, 2.821448, 1.994958], [1.410542, 1.410984, 3.990439], [4.232042, 1.410516, 3.989395], [1.410958, 4.232484, 3.990439], [4.232458, 4.232016, 3.989395], [5.642209, 5.2e-05, 5.984875], [2.822291, 2.821552, 5.984875], [0.0, -0.0, 0.0], [2.8215, 2.8215, 0.0], [0.0, -0.0, 3.989917], [2.8215, 2.8215, 3.989917], [2.821659, -0.000217, 1.994958], [-0.000159, 2.821283, 1.994958], [2.821341, 0.000217, 5.984875], [0.000159, 2.821717, 5.984875]]}}], "superlattice": {"thicknesses_A": {"KTaO₃": 21.9, "Sr₀.₅Ca₀.₅HfO₃": 26.5}, "atoms_held": [1, 3, 6, 8, 11, 14, 17, 20, 23, 26, 29, 31, 34, 36, 39, 42, 45, 48, 51, 53, 56, 59, 63, 66, 70, 73, 76, 79, 82, 85, 89, 92, 95, 98, 102, 105, 108, 111, 115, 118], "structure_before_relaxing_A": {"symbols": ["O", "O", "O", "O", "O", "O", "O", "O", "O", "O", "O", "O", "O", "O", "O", "O", "O", "O", "O", "O", "O", "O", "O", "O", "O", "O", "O", "O", "O", "O", "O", "O", "O", "Ta", "Ta", "Ta", "Ta", "Ta", "Ta", "Ta", "Ta", "Ta", "Ta", "Ta", "K", "K", "K", "K", "K", "K", "K", "K", "K", "K", "K", "O", "O", "O", "O", "O", "O", "O", "O", "O", "O", "O", "O", "O", "O", "O", "O", "O", "O", "O", "O", "O", "O", "O", "O", "O", "O", "O", "O", "O", "O", "O", "O", "O", "O", "O", "O", "O", "O", "O", "Hf", "Hf", "Hf", "Hf", "Hf", "Hf", "Hf", "Hf", "Hf", "Hf", "Hf", "Hf", "Hf", "Sr", "Sr", "Sr", "Ca", "Ca", "Ca", "Sr", "Sr", "Sr", "Sr", "Ca", "Ca", "Ca"], "cell": [[5.643, 0.0, 0.0], [0.0, 5.643, 0.0], [0.0, 0.0, 48.464183]], "positions": [[1.410542, 1.410984, 48.463661], [1.410542, 1.410984, 7.979311], [1.410542, 1.410984, 15.959144], [4.232042, 1.410516, 7.980355], [4.232042, 1.410516, 15.960188], [1.410958, 4.232484, 48.463661], [1.410958, 4.232484, 7.979311], [1.410958, 4.232484, 15.959144], [4.232458, 4.232016, 7.980355], [4.232458, 4.232016, 15.960188], [0.000791, 5.642948, 1.994958], [0.000791, 5.642948, 9.974791], [0.000791, 5.642948, 17.954624], [2.820709, 2.821448, 1.994958], [2.820709, 2.821448, 9.974791], [2.820709, 2.821448, 17.954624], [1.410542, 1.410984, 3.990439], [1.410542, 1.410984, 11.970272], [1.410542, 1.410984, 19.950105], [4.232042, 1.410516, 3.989395], [4.232042, 1.410516, 11.969228], [4.232042, 1.410516, 19.949061], [1.410958, 4.232484, 3.990439], [1.410958, 4.232484, 11.970272], [1.410958, 4.232484, 19.950105], [4.232458, 4.232016, 3.989395], [4.232458, 4.232016, 11.969228], [4.232458, 4.232016, 19.949061], [5.642209, 5.2e-05, 5.984875], [5.642209, 5.2e-05, 13.964708], [2.822291, 2.821552, 5.984875], [2.822291, 2.821552, 13.964708], [2.822291, 2.821552, 21.944541], [-0.0, -0.0, -0.0], [-0.0, -0.0, 7.979833], [-0.0, -0.0, 15.959666], [2.8215, 2.8215, 7.979833], [2.8215, 2.8215, 15.959666], [-0.0, -0.0, 3.989917], [-0.0, -0.0, 11.96975], [-0.0, -0.0, 19.949583], [2.8215, 2.8215, 3.989917], [2.8215, 2.8215, 11.96975], [2.8215, 2.8215, 19.949583], [2.821659, 5.642783, 1.994958], [2.821659, 5.642783, 9.974791], [2.821659, 5.642783, 17.954624], [5.642841, 2.821283, 1.994958], [5.642841, 2.821283, 9.974791], [5.642841, 2.821283, 17.954624], [2.821341, 0.000217, 5.984875], [2.821341, 0.000217, 13.964708], [0.000159, 2.821717, 5.984875], [0.000159, 2.821717, 13.964708], [0.000159, 2.821717, 21.944541], [1.118323, 1.703316, 23.56045], [1.118323, 1.703316, 31.72034], [1.118323, 1.703316, 39.88023], [3.945622, 1.12558, 24.218987], [3.945622, 1.12558, 32.378877], [3.945622, 1.12558, 40.538767], [3.945622, 1.12558, 0.234473], [1.697378, 4.51742, 23.75004], [1.697378, 4.51742, 31.90993], [1.697378, 4.51742, 40.06982], [4.524677, 3.939684, 24.408578], [4.524677, 3.939684, 32.568468], [4.524677, 3.939684, 40.728358], [4.524677, 3.939684, 0.424064], [0.379281, 0.263731, 26.024486], [0.379281, 0.263731, 34.184376], [0.379281, 0.263731, 42.344266], [2.33255, 2.82648, 26.024486], [2.33255, 2.82648, 34.184376], [2.33255, 2.82648, 42.344266], [1.118323, 1.703316, 28.488523], [1.118323, 1.703316, 36.648413], [1.118323, 1.703316, 44.808303], [3.945622, 1.12558, 27.829985], [3.945622, 1.12558, 35.989875], [3.945622, 1.12558, 44.149765], [1.697378, 4.51742, 28.298932], [1.697378, 4.51742, 36.458822], [1.697378, 4.51742, 44.618712], [4.524677, 3.939684, 27.640395], [4.524677, 3.939684, 35.800285], [4.524677, 3.939684, 43.960175], [5.263719, 5.379269, 21.944541], [5.263719, 5.379269, 30.104431], [5.263719, 5.379269, 38.264321], [5.263719, 5.379269, 46.424211], [3.31045, 2.81652, 30.104431], [3.31045, 2.81652, 38.264321], [3.31045, 2.81652, 46.424211], [-0.0, -0.0, 23.984514], [-0.0, -0.0, 32.144404], [-0.0, -0.0, 40.304294], [2.8215, 2.8215, 23.984514], [2.8215, 2.8215, 32.144404], [2.8215, 2.8215, 40.304294], [2.8215, 2.8215, 0.0], [-0.0, -0.0, 28.064459], [-0.0, -0.0, 36.224349], [-0.0, -0.0, 44.384239], [2.8215, 2.8215, 28.064459], [2.8215, 2.8215, 36.224349], [2.8215, 2.8215, 44.384239], [2.856883, 5.459799, 26.024486], [2.856883, 5.459799, 34.184376], [2.856883, 5.459799, 42.344266], [5.635309, 2.631158, 26.024486], [5.635309, 2.631158, 34.184376], [5.635309, 2.631158, 42.344266], [2.786117, 0.183201, 21.944541], [2.786117, 0.183201, 30.104431], [2.786117, 0.183201, 38.264321], [2.786117, 0.183201, 46.424211], [0.007691, 3.011842, 30.104431], [0.007691, 3.011842, 38.264321], [0.007691, 3.011842, 46.424211]]}, "structure_after_relaxing_A": {"symbols": ["O", "O", "O", "O", "O", "O", "O", "O", "O", "O", "O", "O", "O", "O", "O", "O", "O", "O", "O", "O", "O", "O", "O", "O", "O", "O", "O", "O", "O", "O", "O", "O", "O", "Ta", "Ta", "Ta", "Ta", "Ta", "Ta", "Ta", "Ta", "Ta", "Ta", "Ta", "K", "K", "K", "K", "K", "K", "K", "K", "K", "K", "K", "O", "O", "O", "O", "O", "O", "O", "O", "O", "O", "O", "O", "O", "O", "O", "O", "O", "O", "O", "O", "O", "O", "O", "O", "O", "O", "O", "O", "O", "O", "O", "O", "O", "O", "O", "O", "O", "O", "O", "Hf", "Hf", "Hf", "Hf", "Hf", "Hf", "Hf", "Hf", "Hf", "Hf", "Hf", "Hf", "Hf", "Sr", "Sr", "Sr", "Ca", "Ca", "Ca", "Sr", "Sr", "Sr", "Sr", "Ca", "Ca", "Ca"], "cell": [[5.643, 0.0, 0.0], [0.0, 5.643, 0.0], [0.0, 0.0, 48.464183]], "positions": [[1.215932, 1.519284, 48.092129], [1.410542, 1.410984, 7.979311], [1.405401, 1.413861, 15.941913], [4.232042, 1.410516, 7.980355], [4.229405, 1.414184, 15.961174], [1.499419, 4.381755, 48.202146], [1.410958, 4.232484, 7.979311], [1.406715, 4.235046, 15.94583], [4.232458, 4.232016, 7.980355], [4.227959, 4.234912, 15.965574], [0.101387, 5.670863, 1.964924], [0.000791, 5.642948, 9.974791], [0.024633, 5.65036, 17.941853], [2.742145, 2.791085, 2.040277], [2.820709, 2.821448, 9.974791], [2.780033, 2.81472, 17.939892], [1.414736, 1.399432, 4.03498], [1.410542, 1.410984, 11.970272], [1.428757, 1.385524, 20.024071], [4.243436, 1.403786, 3.976082], [4.232042, 1.410516, 11.969228], [4.214015, 1.405443, 19.901916], [1.410283, 4.23042, 4.015298], [1.410958, 4.232484, 11.970272], [1.418, 4.253408, 19.992119], [4.241308, 4.233697, 3.95878], [4.232458, 4.232016, 11.969228], [4.200798, 4.259741, 19.88203], [5.632791, -0.006713, 5.983456], [5.642209, 5.2e-05, 13.964708], [2.835998, 2.82333, 5.99733], [2.822291, 2.821552, 13.964708], [2.936388, 2.827417, 21.87935], [-0.036294, 0.002653, -0.013377], [0.0, 0.0, 7.979833], [0.002435, 0.006793, 15.950632], [2.8215, 2.8215, 7.979833], [2.819427, 2.827443, 15.951451], [0.018807, -0.01535, 4.001481], [0.0, 0.0, 11.96975], [-0.01274, 0.039039, 19.942234], [2.82693, 2.801018, 3.982784], [2.8215, 2.8215, 11.96975], [2.829452, 2.872196, 19.942553], [2.835955, 5.617603, 2.021261], [2.821659, 5.642783, 9.974791], [2.815448, 5.659881, 17.917856], [5.643743, 2.80281, 2.022904], [5.642841, 2.821283, 9.974791], [5.641181, 2.835242, 17.933882], [2.828825, -0.007066, 5.990393], [2.821341, 0.000217, 13.964708], [0.001704, 2.816479, 5.990274], [0.000159, 2.821717, 13.964708], [-0.00123, 2.856844, 21.958264], [1.173903, 1.645806, 23.863558], [1.118323, 1.703316, 31.72034], [1.117167, 1.704736, 39.873717], [3.966035, 1.112639, 24.077515], [3.945622, 1.12558, 32.378877], [3.940228, 1.126449, 40.527428], [4.1019, 1.209549, -0.022397], [1.751277, 4.539069, 23.81041], [1.697378, 4.51742, 31.90993], [1.692926, 4.520041, 40.074679], [4.519717, 3.943117, 24.413937], [4.524677, 3.939684, 32.568468], [4.520247, 3.945291, 40.733983], [4.422727, 4.09312, 0.066242], [0.325088, 0.222309, 26.0531], [0.379281, 0.263731, 34.184376], [0.36199, 0.283468, 42.341145], [2.395956, 2.831633, 26.054545], [2.33255, 2.82648, 34.184376], [2.329817, 2.813765, 42.33311], [1.130587, 1.696649, 28.483579], [1.118323, 1.703316, 36.648413], [1.070994, 1.74279, 44.796416], [3.93841, 1.10057, 27.865275], [3.945622, 1.12558, 35.989875], [3.91821, 1.11674, 44.18011], [1.712041, 4.513249, 28.305681], [1.697378, 4.51742, 36.458822], [1.708825, 4.551996, 44.557098], [4.563162, 3.906577, 27.679972], [4.524677, 3.939684, 35.800285], [4.51576, 3.945729, 43.988984], [5.482705, 5.597323, 21.881368], [5.264241, 5.372651, 30.11781], [5.263719, 5.379269, 38.264321], [5.352603, 5.432363, 46.432671], [3.320751, 2.815626, 30.119186], [3.31045, 2.81652, 38.264321], [3.22225, 2.850649, 46.397443], [0.035665, -0.031508, 24.027461], [0.0, 0.0, 32.144404], [-0.004297, 0.006687, 40.297293], [2.810545, 2.803908, 24.033714], [2.8215, 2.8215, 32.144404], [2.820417, 2.82374, 40.296856], [2.821223, 2.839489, -0.025401], [0.002773, -0.009035, 28.088672], [0.0, 0.0, 36.224349], [0.000612, 0.00976, 44.368656], [2.849009, 2.823725, 28.088789], [2.8215, 2.8215, 36.224349], [2.791321, 2.817415, 44.369543], [2.867016, 5.488952, 26.012828], [2.856883, 5.459799, 34.184376], [2.853456, 5.464995, 42.33823], [5.692859, 2.62604, 26.018994], [5.635309, 2.631158, 34.184376], [5.631557, 2.649025, 42.354418], [2.818047, 0.093856, 21.951353], [2.789016, 0.184054, 30.111033], [2.786117, 0.183201, 38.264321], [2.793844, 0.118237, 46.423214], [0.015923, 3.009099, 30.096801], [0.007691, 3.011842, 38.264321], [-0.051187, 2.986386, 46.481982]]}}, "run_times": ["r²SCAN relaxation of a strained layer in the DFT code, 4 runs (20 atoms): 20 to 74 s each on 16 vCPUs (AMD EPYC, Intel Xeon).", "r²SCAN bands and permittivity of a strained layer in the DFT code, 2 runs (20 atoms): 50 to 216 s each on 16 vCPUs (AMD EPYC, Intel Xeon).", "r²SCAN, HSE06, dielectric-dependent hybrid and spin–orbit levels of a strained layer in the DFT code, 2 runs (20 atoms): 105 to 308 s each on 16 vCPUs (AMD EPYC, Intel Xeon).", "r²SCAN relaxation of the superlattice (120 atoms): 449 s on 16 vCPUs (Intel Xeon)."]}